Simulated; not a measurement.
{"what": "Modifying a surface, as before an etch: added Cl, on bare Al(111)", "coverage": "9 Cl atoms in the cell, which is 10.9 per nm², or 3/4 for each (1×1) cell of the unreconstructed face", "series": "The coverage changes, through 1, 3, 4, 6, 9 and 12 in the cell.", "method": "Plane-wave PAW DFT in our DFT code, with a smooth cutoff centred on 570 eV, a shifted 4×4 mesh, a dipole correction, and Gaussian smearing of 0.2 eV, extrapolated to zero. Slabs and gases were relaxed in r²SCAN+rVV10. RPBE and rev-vdW-DF2 are single points on the r²SCAN+rVV10 structures and lattice, and of those only rev-vdW-DF2 has dispersion. The cell keeps the untreated lattice, so a modified layer can be strained. Energies have no zero-point, thermal or spin–orbit terms, and none is a barrier. Each slab's energy had a search for lower electronic states, spin-polarised ones included. Each gas is the lowest of a few shapes, in each functional's own lowest spin, which needn't be the measured ground state.", "starting_surface": "Al₆₀, over 82.7 Å². The slab was cut from the bulk crystal, with 5 atomic layers. The lowest 2 are held at the bulk's places.", "search": "Basin hopping with short anneals, on the learned potentials PET-MAD-XS and PET-MAD-S (1.6), which have no spin, tried 9,635 structures, with the added atoms on the surface, in its bonds and beneath it. From the lowest, 200 more were tried on another learned potential. The lowest structures at a lower coverage (repeated at other sites) and with other added elements were also tried here, first on a learned potential. The surface's own atoms could move, but none was added or lost. A structure didn't count if a molecule had come off, if two like added atoms had bonded, if one lay among the held atoms, or if it stood over 6 Å above the starting top. DFT calculated 20 of them and relaxed 9, with PET-MAD-S choosing the optimiser's steps. DFT ranked them without spin, apart from the few that had a search for lower states. The lowest in this cell needn't be the real surface's form, nor one that it can reach.", "known_errors": "This kind's check against measurements passed for structures, and missed for energies and levels. In r²SCAN+rVV10, 25 bond lengths of adatoms on metals, Si and Ge were off by a mean 1.3% (0.03 Å), and the commonest site was right in all 30 layers, though for I on Ni(100) the lowest structure was a rebuilt one, and not the measured overlayer. It overbound H, O, Cl and I on metals by a mean 12% of the bond to the free atom (0.41 eV in 14 cases, against a mark of 8%), and by 28% in the four with a halogen. On those 14, rev-vdW-DF2 erred by 12% and RPBE by 5%. They take the lowest calculated coverage, which can be below the measured one. In r²SCAN+rVV10, eight changes of a work function, ionisation energy or electron affinity were off by a mean 38% (0.51 eV, against a mark of 25%), and 11 of 12 measured signs were right. The largest error was 87% (2.6 eV), for O on diamond, where the search found a rebuilt layer that the real surface needn't have. Against nine measured enthalpies of reactions among main-group gases, the bare electronic energies were off by a mean 2% (0.16 eV) in r²SCAN+rVV10, 8% in RPBE, 5% in rev-vdW-DF2 and 2% in HSE06. Against four of tungsten's fluorides, which also lack spin–orbit coupling, r²SCAN+rVV10 overbound by a mean 7% (0.9 eV). Removal energies haven't been checked against measurements, and aren't etch rates. They can jump by several eV between coverages, with how well the hole heals. Of about 1,600 whose remaining atoms another calculation also reached, a fifth were over 10% lower with the rest in its lowest known form. RPBE's removal energies can be far below the others'. In one test each on Si, TiN and HfO₂, relaxing the slabs in RPBE at its own volume raised them by 1, 5 and 19% (up to 0.65 eV), which closed under a fifth of that difference. A second search, twice as hard and from another seed, ended over 0.05 eV a cell above or below the first in 3 of 78 plain overlayers, and in 33 of 76 rebuilt layers. Those 33 differed by a median 3% of the mean reaction energy (0.04 eV), and four by over 10%. On the same structures and one k-point, VASP differed from our DFT code by a mean 0.7% in both 173 reaction energies (0.01 eV) and 100 removal energies (0.03 eV). Lower structures can still have been missed. A rebuilt layer's shift of levels depends on the structure that its search ended in, which all the methods share. In 76 such layers a second search moved it by a mean 22% (0.24 eV) in r²SCAN+rVV10, and by up to 2 eV, with a change of sign. It moved 78 plain overlayers' shifts by a mean 4%, and seven of those by 0.05 to 0.5 eV.", "lowest_structure_in_r²SCAN+rVV10": "Back bonds broken in the cell: 17. Added atoms that lie beneath a neighbour: 4. Atoms other than H, N, O, S and halogens that lie over 1.2 Å from the starting places that they best match: 2 Al (up to 5.1 Å; 2 lifted by over 1.5 Å, and at most 3.6).", "reaction_energies_eV (negative is downhill)": [{"reaction": "1/2 Cl₂(g) → Cl(surface)", "mean_from_the_starting_surface": {"r²SCAN+rVV10": -2.34, "RPBE": -1.88, "rev-vdW-DF2": -2.2}, "methods_on_its_sign": "they agree", "mean_from_6_to_9_in_the_cell": {"r²SCAN+rVV10": -2.32, "RPBE": -1.84, "rev-vdW-DF2": -2.18}}, {"reaction": "Cl(g) → Cl(surface)", "mean_from_the_starting_surface": {"r²SCAN+rVV10": -3.65, "RPBE": -3.17, "rev-vdW-DF2": -3.62}, "methods_on_its_sign": "they agree"}, {"reaction": "HCl(g) → Cl(surface) + 1/2 H₂(g)", "mean_from_the_starting_surface": {"r²SCAN+rVV10": -1.38, "RPBE": -0.97, "rev-vdW-DF2": -1.34}, "methods_on_its_sign": "they agree"}], "taking_off_an_atom": {"about": "The energy to take one atom of the surface into the gas, alone or with ligands from within 5 Å. PET-MAD-S ranked up to 12 unlike atoms that have enough within that reach, mostly with only their own and the nearest others, and DFT relaxed what the easiest of those left behind. That had no further search, so each value is an upper bound on its reaction's energy in this cell. A lone atom was taken from a modified site. Bonds and moves are net changes, since a like atom can drop into the hole. Only these products were tried.", "from_this_surface": [{"leaves_as": "AlCl₂(g)", "its_unpaired_electrons_in_r²SCAN+rVV10": 1, "energy_eV": {"r²SCAN+rVV10": 2.49, "RPBE": 1.72, "rev-vdW-DF2": 2.46}, "methods_on_the_sign": "they agree", "bonds_cut": {"Al–Cl": 2}, "net_bonds_gained_by_the_rest": {"Al–Cl": 2}, "its_ligands": "It had 2 of its 2 ligands already.", "atoms_tried": 7, "largest_move_of_the_rest_Å": 1.31}, {"leaves_as": "AlCl(g)", "its_unpaired_electrons_in_r²SCAN+rVV10": 0, "energy_eV": {"r²SCAN+rVV10": 2.43, "RPBE": 1.34, "rev-vdW-DF2": 2.0}, "methods_on_the_sign": "they agree", "bonds_cut": {"Al–Al": 7, "Al–Cl": 1}, "its_ligands": "It had 1 of its 1 ligand already.", "atoms_tried": 7, "largest_move_of_the_rest_Å": 0.5}, {"leaves_as": "AlCl₃(g)", "its_unpaired_electrons_in_r²SCAN+rVV10": 0, "energy_eV": {"r²SCAN+rVV10": 1.26, "RPBE": 0.17, "rev-vdW-DF2": 1.25}, "methods_on_the_sign": "they agree", "bonds_cut": {"Al–Cl": 2}, "net_bonds_gained_by_the_rest": {"Al–Cl": 1}, "its_ligands": "It had 3 of its 3 ligands already.", "atoms_tried": 7, "largest_move_of_the_rest_Å": 1.09}], "from_the_starting_surface": [{"leaves_as": "Al(g)", "its_unpaired_electrons_in_r²SCAN+rVV10": 1, "energy_eV": {"r²SCAN+rVV10": 4.39, "RPBE": 3.73, "rev-vdW-DF2": 3.83}, "methods_on_the_sign": "they agree", "bonds_cut": {"Al–Al": 9}, "atoms_tried": 1, "largest_move_of_the_rest_Å": 0.04}]}, "the_modified_layer": {"about": "All in r²SCAN+rVV10, as means over each group. For the surface's own atoms, two numbers are the values before and after the modification. Bonds are judged by distance. A back bond joins two of the starting surface's atoms, other than H and terminal groups, and counts as broken once it's 25% longer or another atom has gone into it. ICOHP (more negative for a stronger covalent bond, and not a bond energy) and the bond order ICOBI come from our DFT code's own, still provisional projection, and compare only between bonds of the same elements. Bader's charges are left out where their basins are in doubt. Löwdin's depend on the projection, and show only trends.", "added_atoms": [{"atoms": "4 Cl, bonded to 1 Al", "height_over_those_Å": 0.79, "Bader_charge_e": -0.82, "Löwdin_charge_e": -0.28, "Cl–Al": {"length_Å": 2.097, "range_Å": [2.07, 2.12], "ICOHP_eV": -7.07, "ICOBI": 0.88}}, {"atoms": "4 Cl, bonded to 2 Al, with at least one of those over 0.6 Å above it", "height_over_those_Å": 0.64, "Bader_charge_e": -0.87, "Löwdin_charge_e": -0.18, "Cl–Al": {"length_Å": 2.359, "range_Å": [2.2, 2.58], "ICOHP_eV": -4.23, "ICOBI": 0.51}}, {"atoms": "1 Cl, bonded to 2 Al", "height_over_those_Å": 1.73, "Bader_charge_e": -0.89, "Löwdin_charge_e": -0.15, "Cl–Al": {"length_Å": 2.347, "ICOHP_eV": -4.0, "ICOBI": 0.5}}], "lowest_and_highest_added_atom_over_the_starting_top_Å": [1.63, 5.54], "mean_distance_to_the_nearest_like_added_atom_Å": {"Cl": 3.44}, "the_surface's_atoms": [{"atoms": "6 Al, bonded to 1 Cl of the added atoms", "rise_Å": -0.02, "Bader_charge_e": [0.01, 0.38], "change_of_Löwdin_charge_e": 0.11, "back_bonds_an_atom": {"before": 9.0, "kept": 7.7, "broken": 1.3}, "kept_back_bonds": {"to": "Al", "length_Å": [2.835, 2.834], "ICOHP_eV": [-1.93, -2.01], "ICOBI": [0.299, 0.308]}}, {"atoms": "2 lifted Al, bonded to 4 Cl of the added atoms", "rise_Å": 3.5, "Bader_charge_e": [0.01, 2.47], "change_of_Löwdin_charge_e": 0.85, "back_bonds_an_atom": {"before": 9.0, "kept": 0.0, "broken": 9.0}}], "broken_back_bonds_in_the_cell": 17}, "levels_eV": {"work_function_before_and_after": {"r²SCAN+rVV10": [4.19, 5.72], "RPBE": [4.02, 5.58], "rev-vdW-DF2": [4.24, 5.79]}, "its_change": {"r²SCAN+rVV10": 1.53, "RPBE": 1.56, "rev-vdW-DF2": 1.55}}, "other_structures": {"others_that_r²SCAN+rVV10_relaxed_to_within_0.01_to_0.2_eV_a_cell": 2}, "structure": {"about": "Relaxed in r²SCAN+rVV10, in Cartesian Å, and without its 36 deepest atoms.", "cell": [[9.77, 0.0, 0.0], [-4.885, 8.461, 0.0], [0.0, 0.0, 29.0]], "added": ["Cl 3.81 7.94 16.83", "Cl 3.74 2.43 16.62", "Cl 1.07 7.53 14.53", "Cl -2.56 8.42 14.38", "Cl 8.55 1.36 13.89", "Cl 1.70 3.36 13.86", "Cl 4.21 6.36 13.72", "Cl 4.81 2.25 13.29", "Cl -2.38 4.48 12.93"], "others": ["Al 3.12 7.92 14.88", "Al 3.11 1.91 14.71", "Al 8.98 1.31 11.36", "Al 1.62 2.80 11.34", "Al 4.07 6.96 11.33", "Al -0.76 4.20 11.23", "Al -3.24 8.45 11.23", "Al 4.06 1.35 11.23", "Al -3.23 5.75 11.17", "Al 1.62 8.41 11.13", "Al -0.81 7.09 11.12", "Al 1.55 5.68 11.12", "Al 5.69 4.23 9.04", "Al 3.28 2.84 9.03", "Al 8.12 2.79 9.03", "Al 5.69 1.45 8.96", "Al 3.29 5.62 8.95", "Al -1.64 5.62 8.93", "Al 0.82 1.41 8.90", "Al 3.28 8.46 8.90", "Al 0.84 4.22 8.87", "Al 3.24 0.00 8.85", "Al -4.08 7.08 8.84", "Al 0.81 7.05 8.84"]}, "run_times": ["r²SCAN+rVV10 relaxation of the starting surface in our DFT code, with other functionals' single points (60 atoms): 284 s on 16 vCPUs (AMD EPYC).", "r²SCAN+rVV10 relaxations of a gas in our DFT code, with other functionals' single points, 8 runs (1 to 4 atoms): 29 to 1,596 s each on 8 vCPUs (AMD EPYC, Intel Xeon).", "relaxations with the treatment undone, on the learned potential PET-MAD-S (1.6): 31 s on 32 vCPUs (Intel Xeon).", "r²SCAN+rVV10 relaxations of the surfaces that products leave behind, in our DFT code, with other functionals' single points, 2 runs (59 to 65 atoms): 225 to 2,871 s each on 32 vCPUs (Intel Xeon).", "basin hopping on the learned potentials PET-MAD-XS and PET-MAD-S (1.6), 2 runs (69 atoms): 994 to 1,029 s each on 16 vCPUs (AMD EPYC).", "random changes to structures, with no calculation: 5 s on 4 vCPUs (AMD EPYC).", "relaxations with a learned potential, and not DFT, 4 runs (69 atoms): 1 to 23 s each on one shared H100.", "r²SCAN+rVV10 relaxations of a coverage's candidates in our DFT code, with other functionals' single points (69 atoms): 863 s on 32 vCPUs (AMD EPYC).", "a look for atoms to remove, on the learned potential PET-MAD-S (1.6): 45 s on 32 vCPUs (AMD EPYC 9755)."]}